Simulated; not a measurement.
{"property": "XPS core-level shifts at a defect", "host": "rock-salt MgO", "formula": "MgO", "space_group": "Fm-3m", "defect": "B on a site of Mg", "symbol": "B_Mg(+1)", "charge": 1, "series": ["Core-level shifts of the host's atoms around a guest on a site of Mg in rock-salt MgO"], "method": "Every value is calculated by DFT, and not measured, in the plane-wave PAW program VASP 6.6.1. The cell has 160 sites, on a lattice from r²SCAN in our DFT code, with one mean-value k-point, a cutoff of 410 eV and the PAW files B_GW, Mg_GW and O. The start is the lowest state of this charge in an earlier search of many sites, shapes and spins, in r²SCAN and HSE06. Its relaxation is in the meta-GGA r²SCAN, as a closed shell. That state's bonds, charges and core levels are used to choose at most three atoms, within 5.5 Å of the defect. On that structure, r²SCAN, the screened hybrid HSE06 and the GGA PBEsol give each one's binding energy as the difference of two total energies (ΔSCF), without and with a whole core hole. Its electron leaves the cell, the valence electrons relax, and the atoms and the other core electrons are held. The hole has no spin, and there is no spin–orbit coupling. Such an energy holds a constant of the PAW file, so only its shift is given, from a reference in the same supercell. Our own code aligns each cell with the perfect one by its far atoms' core levels, and takes out the potential of a charged defect's images, as Kumagai and Oba's point charges (Phys. Rev. B 89, 195205) in the crystal's calculated static permittivity. Bader charges are from critic2, with the smooth valence density summed in the whole density's basins, so they can differ from all-electron ones. The warm-ups start from neutral atoms' density, which in a charged cell draws a harmless warning from VASP's mixer (BRMIX).", "definitions": "A positive shift is to a higher binding energy. It's that between two peaks of one sample, with one Fermi level, in the limit of few defects. A defect that moves the Fermi level also moves all the peaks together, which isn't counted. A charged defect's own potential is counted, with no screening by free carriers or by a nearby defect of the other sign. The initial-state part is from the Kohn–Sham core level in the ground state, and the screening part is the rest, which is negative where the electrons screen the hole better than at the reference. The final state is the one that an SCF with a closed shell reached, and there are no satellites, widths or intensities. Few atoms lie beside a dilute defect, so a shift doesn't show that its peak could be seen. A small v is a vacancy.", "lab_check": "This method missed its lab check, whose mark was a mean miss of 25%. On 36 shifts of a host's atom with one or two known bonds changed, r²SCAN's mean miss was 0.63 eV, or 56% of the measured shifts' mean size (59% in HSE06 and 52% in PBEsol). Of the 34 that were measured at 0.3 eV or more, it gave 33 the right sign and 1 almost no shift, but it gave the smaller shift of Si–H in silicon the wrong sign. All are lines of O, C, Si, Ge or As, so no metal's line was checked, and none was measured at a lone defect in a bulk crystal. They are of the same bond at a surface, at an interface or in a film, where its strain, screening and charge differ. Our shift was too large in 13 of the 14 where our defect was charged (mostly O–H), and too small in 15 of the 22 where it was neutral. On 6 shifts between two forms of a guest, mostly in heavily doped or implanted samples, r²SCAN's mean miss was 2.55 eV (89%), with every sign right. Most of that miss is from two shifts in SiO₂ between forms of opposite charge, which it made about 2.5 times too large.", "known_error": "In our tests in r²SCAN, a cell about twice as large moved 35 shifts at 16 charged defects by a mean 0.02 eV (1.5% of their mean size) and at most 0.08, and 12 shifts at 6 neutral ones by a mean 0.04 eV (6%) and at most 0.15, at a deep defect in silicon. A cutoff of 600 eV with harder PAW files for the light elements moved 20 shifts by a mean 0.01 eV (0.7%). Like atoms' core levels in the perfect cells differ by up to 0.04 eV, and mostly by under 0.01, so a shift of under 0.1 eV means little. Searching 61 defects again, with three times the random moves, found a lower state at 7 of their 183 stable charges (4%).", "notes": ["B's own line isn't given, as this defect is the reference for B's other forms in this crystal.", "In our test on one pair of gas molecules, the frozen core of this PAW file for Mg made the Mg 2p shift 13% larger than all-electron ΔSCF's in PySCF."], "lines": [{"line": "O 1s", "atom": "O3", "which": "the O whose bonds the defect changes most, or one of several such, which is on or near a site of its own, 1.4 Å from the nearest part of the defect", "neighbours_in_r²SCAN": "1 B at 1.41 Å and 4 Mg at 2.17 to 2.25 Å", "Bader_charge_in_r²SCAN_e": -1.67, "against": "the line of O in the perfect crystal", "shift_eV": {"r²SCAN": 2.36, "HSE06": 2.37, "PBEsol": 2.23}, "agreement_between_methods": "The three methods agree on the sign. They span 0.14 eV, or 6% of their mean size.", "parts_in_r²SCAN_eV": {"initial_state": 2.2, "screening": 0.16}, "alignment_and_images_included_in_r²SCAN_eV": 0.34, "reference_sites_in_r²SCAN": [{"neighbours": "6 Mg at 2.10 Å", "Bader_charge_e": -1.67}]}, {"line": "Mg 2p", "atom": "Mg5", "which": "the Mg whose bonds the defect changes most, or one of several such, which is on or near a site of its own, 2.4 Å from the nearest part of the defect", "neighbours_in_r²SCAN": "6 O at 2.00 to 2.17 Å and 1 B at 2.44 Å", "Bader_charge_in_r²SCAN_e": 1.66, "against": "the line of Mg in the perfect crystal", "shift_eV": {"r²SCAN": 0.78, "HSE06": 0.78, "PBEsol": 0.75}, "agreement_between_methods": "The three methods agree on the sign. They span 0.03 eV, or 4% of their mean size.", "parts_in_r²SCAN_eV": {"initial_state": 0.8, "screening": -0.02}, "alignment_and_images_included_in_r²SCAN_eV": 0.33, "reference_sites_in_r²SCAN": [{"neighbours": "6 O at 2.10 Å", "Bader_charge_e": 1.67}]}, {"line": "O 1s", "atom": "O10", "which": "of the O at and around the defect, the one with the largest negative initial-state shift, which is on or near a site of its own, 2.9 Å from the nearest part of the defect", "neighbours_in_r²SCAN": "5 Mg at 2.00 to 2.06 Å", "Bader_charge_in_r²SCAN_e": -1.64, "against": "the line of O in the perfect crystal", "shift_eV": {"r²SCAN": -0.39, "HSE06": -0.39, "PBEsol": -0.36}, "agreement_between_methods": "The three methods agree on the sign. They span 0.03 eV, or 8% of their mean size.", "parts_in_r²SCAN_eV": {"initial_state": -0.43, "screening": 0.04}, "alignment_and_images_included_in_r²SCAN_eV": 0.32, "reference_sites_in_r²SCAN": [{"neighbours": "6 Mg at 2.10 Å", "Bader_charge_e": -1.67}]}], "structure_in_r²SCAN": {"shape": "One B lies 0.91 Å from a 6-fold site of Mg, with 3 O at 1.41 Å and 3 Mg at 2.44 Å.", "largest_force_eV_per_Å": 0.03, "nearest_and_most_shifted_atoms": {"columns": "atom, x, y and z (Å from the defect's middle), Bader charge (e), and initial-state shift (eV; Mg 2p and O 1s) from its own site in the perfect crystal, or for one of the defect's own atoms from its reference", "rows": ["B1 0.000 0.000 0.000 +2.34 –", "O2 -0.445 1.260 0.445 -1.67 +2.20", "O3 1.260 -0.445 0.445 -1.67 +2.20", "O4 -0.444 -0.444 -1.260 -1.66 +2.20", "Mg5 1.678 -0.547 -1.677 +1.66 +0.80", "Mg6 -0.545 1.681 -1.677 +1.66 +0.79", "Mg7 1.679 1.681 0.545 +1.66 +0.79", "O8 1.570 1.571 -1.568 -1.66 +0.57", "O9 -2.762 -0.528 0.526 -1.64 -0.43", "O10 -0.526 -0.528 2.764 -1.64 -0.43", "O11 -0.526 -2.765 0.526 -1.64 -0.43", "Mg12 -2.674 -0.526 -1.499 +1.67 +0.42", "Mg13 1.498 -0.527 2.675 +1.67 +0.42", "Mg14 -0.525 1.499 2.677 +1.67 +0.42", "Mg15 -2.677 1.500 0.525 +1.67 +0.42", "Mg16 -0.523 -2.680 -1.500 +1.67 +0.42", "Mg17 -0.523 -0.528 -3.784 +1.67 +0.72", "Mg18 -0.529 3.788 0.527 +1.67 +0.73"]}, "primitive_cell_Å": ["2.1019 -2.1019 0.0000", "-2.1019 0.0000 -2.1019", "2.1019 2.1019 0.0000"], "supercell_matrix": [[1, 4, 5], [-1, -2, 3], [3, -2, -1]], "nearest_image_Å": 12.6}, "run_times": ["r²SCAN relaxation in VASP, with core levels and a triplet's single point (160 atoms): 546 s on 16 vCPUs (AMD EPYC).", "r²SCAN relaxation of the perfect cell in VASP, with core levels and Bader charges (160 atoms): 262 s on 16 vCPUs (AMD EPYC).", "r²SCAN single point in VASP, and its Bader charges in critic2, 2 runs (160 atoms): 145 to 300 s each on 16 vCPUs (AMD EPYC).", "r²SCAN single points without a core hole and with each, in VASP, from a semilocal warm-up, 3 runs (160 atoms): 244 to 1,082 s each on 16 vCPUs (AMD EPYC).", "HSE06 single point without a core hole, in VASP, from a semilocal warm-up, 2 runs (160 atoms): 462 to 763 s each on 16 vCPUs (AMD EPYC).", "HSE06 single point with a core hole, in VASP, from a semilocal warm-up, 5 runs (160 atoms): 448 to 730 s each on 16 vCPUs (AMD EPYC).", "PBEsol single points without a core hole and with each, in VASP, from a semilocal warm-up, 3 runs (160 atoms): 115 to 332 s each on 16 vCPUs (AMD EPYC).", "PBEsol single point without a core hole, in VASP, from a semilocal warm-up (160 atoms): 59 s on 16 vCPUs (AMD EPYC)."]}